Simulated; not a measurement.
{"formula": "K4NiO4", "space_group": "P4_2/nmc", "property": "orbital make-up of the electronic states", "method": {"name": "r²SCAN+U (U = 2.4 eV on Ni), with Löwdin's projections of the states", "program": "our DFT code", "known_error": "In our tests on eleven compounds of Cr to Ni, VASP's U, which acts on other orbitals than our DFT code's, gave the d states 1 to 9 points more of the valence edge, in one made the lowest empty state another band's, and moved the d states' centre up by up to 0.4 eV and the anion's p down by up to 0.6 in the five where those were compared, while another choice of orbitals often changes a share by 10 to 60% of itself."}, "notes": ["Our DFT code projects the states on free atoms' orbitals, made orthogonal by Löwdin's method, and our own script averages over energy, so counts and shares are approximate.", "A shell's centre is the mean energy of the middle 80% of its filled states, over all its element's atoms, and its marks are the means around their 10% and 90% points. Its count includes its share of the bonds, so a formally empty shell has one too.", "What a shell has below the lowest energy that is counted, as in the 2s bands of N, O and F, is left out, so its count can be short.", "Energies are from the valence-band top, and states are counted down to −12 eV, or −17 for K 3p. A shell may have gaps between its marks, so its centre is a mean and needn't be a level. Weight in a distant band can pull a mark far out, and the centre too.", "The U lowers the filled states of the shell that it acts on and raises the empty ones, so these figures depend on its size.", "The shares of the highest filled and the lowest empty state are means over any states that are degenerate with them. Those within 0.3 eV can differ, since a flatter band nearby can outweigh that state.", "The rest of the states lies in shells that aren't named, such as most elements' outer s, or in no orbital, as between the atoms. Most metals' empty p shells aren't projected on, so their neighbours' counts and shares take in part of that weight.", "The remaining notes are on the crystal's structure and ground state.", "In our tests on oxides, the gap in r²SCAN with a U missed measured ones by 0.5 eV on average, and was about as often too wide as too narrow.", "r²SCAN+U can choose the wrong magnetic order, or give one to a crystal that really has none."], "caution": "The crystal's structure or ground state is in some doubt; see the notes after the results.", "values": {"filled_shells": {"K 3p": {"electrons_per_atom": 5.9, "centre_eV": -12.86, "lower_mark_eV": -13.2, "upper_mark_eV": -12.6}, "Ni 3d": {"electrons_per_atom": 7.9, "centre_eV": -4.33, "lower_mark_eV": -5.9, "upper_mark_eV": -1.1}, "O 2p": {"electrons_per_atom": 5.1, "centre_eV": -1.54, "lower_mark_eV": -3.5, "upper_mark_eV": -0.3}}, "shares_within_0.3_eV_of_the_valence_band_top_percent": {"O 2p": 82, "Ni 3d": 14, "the rest": 4}, "shares_within_0.3_eV_of_the_conduction_band_bottom_percent": {"O 2p": 52, "Ni 3d": 44, "the rest": 4}, "shares_of_the_highest_filled_state_percent": {"O 2p": 70, "Ni 3d": 25, "the rest": 5}, "shares_of_the_lowest_empty_state_percent": {"O 2p": 51, "Ni 3d": 44, "the rest": 5}}, "structure": {"origin_choice": 2, "cell": {"a": 7.375, "c": 5.831}, "sites": [["K", "8g", 0.25, 0.0308, 0.6156], ["Ni", "2a", 0.75, 0.25, 0.75], ["O", "8g", 0.25, 0.5462, 0.0741]], "relaxed_in": "r²SCAN+U (U = 2.4 eV on Ni)", "starting_structure": "a calculated one from the Alexandria database"}, "ground_state": {"method": "r²SCAN+U", "program": "our DFT code", "energy_above_hull_meV_per_atom": 67, "magnetic_order": "antiferromagnetic"}, "notes_on_the_results": {"notes": ["The highest energy at which K 3p holds most of the states is −12.55 eV, and the next band begins 6.50 eV above that.", "The remaining notes are on the crystal's structure and ground state.", "The electrons with a U may settle in several states, and this is the lowest that a search found in this cell."]}, "run_times": {"this_property": ["Our DFT code, r²SCAN+U single point with density of states (18 atoms, 80 k-points, 640-point k-mesh for the density of states, spin-polarised): 1.8 min on 16 vCPUs (Intel Xeon)."]}}